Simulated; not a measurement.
{"formula": "MnZrSe4", "space_group": "C2/m", "property": "lattice thermal conductivity", "of": {"temperature_K": 600}, "method": {"name": "the phonons' Boltzmann equation with three-phonon, four-phonon and isotope scattering but none by electrons or spins, and wave-like tunnelling between branches, on forces from r²SCAN+rVV10", "program": "The DFT code, phono3py 4.13 and FourPhonon 1.3, with our own scripts for the force constants", "known_error": "In our test on six metals, against the lattice's part in published calculations that have the electrons' scattering, three came within 15% and three were about 2 to 4 times too high, and four carbides and nitrides that we checked for their high values were 4 to 9 times too high."}, "notes": ["The crystal is taken as perfectly ordered, and any mixing of its elements on one kind of site, as in a solid solution, would usually lower the conductivity, and greatly if their masses differ widely.", "The conductivity is a mean over directions, for the perfect lattice as it is at 0 K, whether or not that survives to this temperature.", "The force constants were fitted to the forces in 244 randomly displaced supercells, without the long-range forces of Born charges, which need a gap.", "Across weak bonds the value is the least sure: in three layered crystals, other random supercells moved it by 11 to 24%, and the ratio of the best direction to the worst by up to 37%.", "The forces are those of the ferromagnetic state that was calculated, at 0 K. Heat that the spins carry is left out, and so is their scattering of phonons. That scattering would lower the lattice's part, above all where the spins are disordered.", "The strongest bonds set the cubic forces' share, which says little of a loosely held atom.", "The carriers' medians are weighted by the heat that each mode carries, and that of the free path needn't be the product of the other two. These medians follow whichever modes still carry the heat, so more scattering can raise them.", "The carriers' speed along a direction is only its part that way, and the figures that name no direction are of the mean.", "Branches are counted from the lowest at each wavevector.", "The phonons' mesh has 2,090 wavevectors, and a listed mode's share of the heat is that of all its equivalent wavevectors together. The modes nearest Γ also stand for the longer waves that the mesh misses, so their shares, and those of the lowest frequencies, depend on the mesh.", "Tunnelling between branches is in the conductivity, and is left out of the shares of the heat and of the medians.", "An element's sites are numbered in the order in which the structure lists them.", "The heat capacity and the diffusivity too are the vibrations' alone.", "The supercells' electrons are smeared by 0.2 eV, which weakens any anomaly that comes from the Fermi surface.", "Wavevectors q are in the reciprocal axes of the conventional cell.", "The remaining notes are on the crystal's structure and ground state.", "Without a U, r²SCAN+rVV10 can turn an insulating sulfide or selenide with moments into a metal, as r²SCAN did GaV₄S₈ in our tests, though most such metals had no gap in HSE06 either.", "r²SCAN+rVV10 can give a metal moments that are too large, or that the real one lacks, and can choose the wrong order."], "caution": "Some of these results are doubtful; see the notes after them.", "structure": {"cell": {"a": 13.603, "b": 3.686, "c": 6.288, "beta": 116.79}, "sites": [["Mn", "2a", 0, 0, 0], ["Zr", "2d", 0, 0.5, 0.5], ["Se", "4i", 0.1274, 0, 0.4416], ["Se", "4i", 0.3776, 0, 0.0262]], "relaxed_in": "r²SCAN+rVV10", "starting_structure": "a calculated one from the Alexandria database"}, "values": {"conductivity_W_per_m_K": 2.0, "conductivity_by_axis_W_per_m_K": {"a": 0.93, "b": 3.4, "c": 2.1}, "principal_conductivities_W_per_m_K": [0.57, 2.1, 3.4], "isotopically_pure_conductivity_W_per_m_K": 2.0, "conductivity_in_100_nm_grains_W_per_m_K": 1.6, "conductivity_by_axis_within_one_100_nm_grain_W_per_m_K": {"a": 0.69, "b": 2.7, "c": 1.6}, "frequency_below_which_heat_is_carried_in_100_nm_grains_cm-1": {"50%": 46, "90%": 120}, "percent_of_heat_by_the_lowest_three_branches_in_100_nm_grains": 77, "lattice_thermal_diffusivity_mm2_per_s": 1.2, "isochoric_heat_capacity_MJ_per_m3_K": 1.74, "heat_carriers": {"median_free_path_nm": 19, "median_speed_km_per_s": 2.2, "median_lifetime_ps": 8.2, "percent_of_heat_capacity_that_carries_half_the_heat": 1.4}, "heat_carriers_along_the_best_direction": {"median_speed_km_per_s": 2.0, "median_lifetime_ps": 6.1, "percent_of_heat_capacity_that_carries_half_the_heat": 1.2}, "heat_carriers_along_the_worst_direction": {"median_speed_km_per_s": 1.2, "median_lifetime_ps": 19, "percent_of_heat_capacity_that_carries_half_the_heat": 0.18}, "frequency_below_which_heat_is_carried_cm-1": {"50%": 42, "90%": 103}, "percent_of_heat_by_frequency_cm-1": {"0 to 20": 15, "20 to 40": 33, "40 to 60": 25, "60 to 80": 11, "80 to 100": 6, "100 to 120": 3, "120 to 140": 1, "140 to 160": 2, "over 160": 5}, "percent_of_heat_by_branch": {"1": 21, "2": 23, "3": 38, "4": 4, "5": 4, "6": 3, "7 to 18": 8}, "modes_that_carry_the_most_heat": [{"branch": 3, "at": "q = (1/5, 1/19, 0)", "equivalent_wavevectors": 4, "frequency_cm-1": 24, "speed_km_per_s": 3.9, "lifetime_ps": 27, "percent_of_heat": 2.0}, {"branch": 3, "at": "q = (1/5, 0, −1/11)", "equivalent_wavevectors": 2, "frequency_cm-1": 20, "speed_km_per_s": 3.9, "lifetime_ps": 40, "percent_of_heat": 1.8}, {"branch": 3, "at": "q = (0, 1/19, 0)", "equivalent_wavevectors": 2, "frequency_cm-1": 21, "speed_km_per_s": 4.4, "lifetime_ps": 35, "percent_of_heat": 1.8}, {"branch": 3, "at": "q = (0, 1/19, 1/11)", "equivalent_wavevectors": 4, "frequency_cm-1": 28, "speed_km_per_s": 4.0, "lifetime_ps": 23, "percent_of_heat": 1.8}, {"branch": 3, "at": "q = (1/5, 1/19, −1/11)", "equivalent_wavevectors": 4, "frequency_cm-1": 29, "speed_km_per_s": 4.0, "lifetime_ps": 20, "percent_of_heat": 1.6}, {"branch": 3, "at": "q = (0, 0, 1/11)", "equivalent_wavevectors": 2, "frequency_cm-1": 21, "speed_km_per_s": 4.0, "lifetime_ps": 25, "percent_of_heat": 1.1}, {"branch": 3, "at": "q = (1/5, 1/19, 1/11)", "equivalent_wavevectors": 4, "frequency_cm-1": 30, "speed_km_per_s": 3.4, "lifetime_ps": 20, "percent_of_heat": 0.9}, {"branch": 2, "at": "q = (0, 0, 1/11)", "equivalent_wavevectors": 2, "frequency_cm-1": 11, "speed_km_per_s": 2.2, "lifetime_ps": 60, "percent_of_heat": 0.9}], "heat_capacity_weighted_anharmonic_linewidth_percent_of_frequency": 5.5, "cubic_forces_at_classical_thermal_displacements_percent_of_harmonic": 27, "four_phonon_percent_of_heat_carrying_phonons_scattering": 15, "tunnelling_percent_of_conductivity": 7}, "ground_state": {"method": "r²SCAN+rVV10", "program": "dft", "energy_above_hull_meV_per_atom": 81, "magnetic_order": "ferromagnetic"}, "notes_on_the_results": {"notes": ["The direction of the lowest principal value lies 2° from the normal to b and c.", "In r²SCAN+rVV10 the crystal has no gap, or one of under 0.1 eV. Heat that electrons carry, which is most of a good metal's, is left out, and so is their scattering of phonons. In our test, InAs, InSb and black phosphorus, whose calculated gaps are under 0.1 eV, came within 13% of their measured conductivities. Cu, TiC and θ-TaN came within 15% of the lattice's part in published calculations that have that scattering, but W was 4 times as high. Al was about 2 to 3.5 times as high as published even without it. TiN, HfN, TaC and NbC, which were checked for their high values, were 4 to 9 times as high as published lattice parts.", "The conductivity would be 19% higher without four-phonon scattering, and 3% lower in the relaxation-time approximation.", "Our own correction for the longest sound waves, which phono3py's mesh samples poorly, gives 8% of the conductivity.", "The grains' walls are taken to scatter every phonon. The conductivity in grains includes 0.15 W/(m K) of tunnelling, which was calculated again with the walls' scattering added to the modes' widths. The values by axis within one grain include tunnelling.", "Tunnelling isn't calculated again for the mean values without four-phonon scattering and with one isotope of each element, but is held at 0.15 W/(m K).", "By the fitted force constants, the lowest optical mode at Γ is 67 cm⁻¹, moving the atoms mostly along a, with 68% of its kinetic energy on Se (42% on Se2 and 26% on Se1) and 27% on Zr; and the lowest mode of the waves that double the cell, at the zone-boundary point q = (1, 0, 0), is 22 cm⁻¹, moving the atoms mostly along c, with 69% of its kinetic energy on Se (35% on Se2 and 34% on Se1), 19% on Zr and 12% on Mn. Under 40 cm⁻¹ the fit can be off by tens of cm⁻¹, and can hide a weak instability. A mode can be low because its atoms are heavy, so these shares needn't show which atom is held most loosely.", "At 600 K its phonons are strongly damped. Heat then also shifts their frequencies, which is left out, and can change the value by a third or more.", "A separate calculation of its harmonic spectrum, by frozen waves, found no imaginary mode at its own wavevectors."]}, "run_times": {"this_property": ["Drawing of randomly displaced supercells: 2 s on 4 vCPUs (AMD EPYC).", "r²SCAN+rVV10 single point, 248 runs (spin-polarised): from 12 s (18 atoms, 36 k-points) to 2.1 min (30 atoms, 28 k-points) on 16 vCPUs, summing to 2.5 h.", "phono3py and FourPhonon, phonon Boltzmann transport with three-phonon scattering and randomly sampled four-phonon processes, after a fit of force constants to given forces (6 atoms, 2,090 three-phonon q-points): 5.1 min on 16 vCPUs (AMD EPYC).", "Together these used 41 vCPU-hours."]}}